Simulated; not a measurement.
{"formula": "K3AgSe4", "space_group": "Immm", "property": "orbital make-up of the electronic states", "method": {"name": "r²SCAN+rVV10, with Löwdin's projections of the states", "program": "our DFT code", "known_error": "In our tests on 61 crystals, our DFT code and VASP agreed within 0.05 eV on a centre and 1 point on a share nine times in ten, but another choice of orbitals often changes a share by 10 to 60% of itself, and typically moves a centre by 0.1 eV, or by 0.3 for an early metal's d and 0.7 for a metal's p."}, "notes": ["Our DFT code projects the states on free atoms' orbitals, made orthogonal by Löwdin's method, and our own script averages over energy, so counts and shares are approximate.", "A shell's centre is the mean energy of the middle 80% of its filled states, over all its element's atoms, and its marks are the means around their 10% and 90% points. Its count includes its share of the bonds, so a formally empty shell has one too.", "Energies are from the Fermi level, and states are counted down to −12 eV, or −17 for K 3p and Se 4p. A shell may have gaps between its marks, so its centre is a mean and needn't be a level. Weight in a distant band can pull a mark far out, and the centre too.", "Densities of states are of both spins, and are converged to about 5%, except beside narrow peaks and in dips. Those at the Fermi level are averaged over about 0.1 eV, so beside a steep edge they take in its tail.", "The empty d shell of K isn't projected on, though those of Ca, Sr and Ba are. So the other atoms' figures take in part of that weight, and can read up to about a fifth higher than they would beside one of those three.", "The rest of the states lies in shells that aren't named, such as most elements' outer s, or in no orbital, as between the atoms. Most metals' empty p shells aren't projected on, so their neighbours' counts and shares take in part of that weight.", "These states are calculated without spin–orbit coupling, which would split Se 4p."], "values": {"filled_shells": {"K 3p": {"electrons_per_atom": 6.0, "centre_eV": -14.25, "lower_mark_eV": -14.5, "upper_mark_eV": -14.0}, "Ag 4d": {"electrons_per_atom": 9.8, "centre_eV": -4.45, "lower_mark_eV": -5.3, "upper_mark_eV": -3.1}, "Se 4p": {"electrons_per_atom": 4.7, "centre_eV": -2.77, "lower_mark_eV": -5.5, "upper_mark_eV": -0.8}}, "states_at_the_fermi_level_per_eV_per_atom": 0.47, "mean_states_per_eV_per_atom_in_ranges_from_the_fermi_level": {"−1.5 to 0 eV": 0.44, "−0.3 to 0 eV": 0.31, "0 to 0.3 eV": 0.31, "0 to 1.5 eV": 0.16}, "shares_at_the_fermi_level_percent": {"Se 4p": 81, "Ag 4d": 8, "the rest": 11}, "states_at_the_fermi_level_per_eV_per_atom_of_its_element": {"Ag 4d": 0.29, "Se 4p": 0.76}}, "structure": {"cell": {"a": 4.966, "b": 5.785, "c": 17.175}, "sites": [["K", "2a", 0, 0, 0], ["K", "4j", 0.5, 0, 0.3015], ["Ag", "2c", 0.5, 0.5, 0], ["Se", "8l", 0, 0.287, 0.3789]], "relaxed_in": "r²SCAN+rVV10", "starting_structure": "a calculated one from the Alexandria database"}, "ground_state": {"method": "r²SCAN+rVV10", "program": "our DFT code", "energy_above_hull_meV_per_atom": 84, "magnetic_order": "none"}, "notes_on_the_results": {"notes": ["Within 1.5 eV of the Fermi level the density of states, per eV and atom and averaged over about 0.1 eV, is highest (0.86) at −0.95 eV. It stays above half of that from −1.43 to −0.73 eV. Within 1.5 eV of the Fermi level it is lowest (0.11) at +1.35 eV."]}, "run_times": {"this_property": ["Our DFT code, r²SCAN+rVV10 single point with density of states (8 atoms, 8×8×8 k-mesh, 14×14×14 k-mesh for the density of states): 59 s on 16 vCPUs (Intel Xeon)."]}}